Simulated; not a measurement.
{"formula": "BaCa2Ge3O9", "space_group": "P-1", "property": "relaxed structure and formation energy", "method": {"name": "r²SCAN", "program": "dft", "known_error": "On oxides and halides in our tests, it missed measured formation enthalpies by 0.07 eV per atom and volumes by 1% on average. Its competing phases and elements may have used any of our builds. Put on one zero, their energies agreed within 0.13 meV per atom in nine of ten, but about one magnetic run in fifty ended in another state."}, "notes": ["A learned potential took the relaxation's first steps, and DFT finished it. No distortion of lower symmetry was looked for, except any that an order of spins or orbitals brings, so the crystal may be unstable against one.", "The hull is built from a list of measured and predicted phases of these elements, in the same method. Most of those were relaxed by a learned potential and then loosely by DFT, which in a few left the potential's cell as it was.", "A label such as Ca1 counts that element's sites, in the structure's order.", "The formation energy is relative to bcc Ba, fcc Ca, diamond Ge and O₂ molecules.", "Our list of phases has no other structure of this formula, so none was compared.", "The gap in r²SCAN is typically 20 to 30% too narrow, by our tests."], "values": {"formation_energy_eV_per_atom": -2.536, "energy_above_hull_meV_per_atom": 0, "cohesive_energy_eV_per_atom": 5.43, "band_gap_eV": 4.03, "gap_is_direct": false, "least_direct_gap_eV": 4.05, "density_g_per_cm3": 4.48, "volume_Å3_per_atom": 14.3, "magnetic_order": "none", "dimensions_of_bonding": 3, "is_polar": false, "nearest_neighbours_Å": {"Ge–O": 1.7, "Ca–O": 2.32, "Ba–O": 2.51}, "neighbours": {"Ba": "9 O at 2.51 to 3.32 Å [1 more O at 3.44 Å]", "Ca1": "6 O at 2.32 to 2.49 Å [CaO₆ octahedron, angles 77 to 109°]", "Ca2": "7 O (6 at 2.34 to 2.55 and 1 at 2.87 Å) [2 more O at 3.30 to 3.33 Å]", "Ge1, Ge2 and Ge3": "4 O at 1.70 to 1.83 Å [GeO₄ tetrahedron, angles 101 to 119°]", "O1": "1 Ge at 1.70 Å, 1 Ca at 2.40 Å and 1 Ba at 2.51 Å", "O2": "2 Ge at 1.80 Å (122° apart) and 1 Ca at 2.87 Å", "O3, O5 and O8": "1 Ge at 1.72 to 1.73 Å, 2 Ca at 2.32 to 2.41 Å and 1 Ba at 2.85 to 3.12 Å", "O4": "1 Ge at 1.72 Å, 1 Ca at 2.33 Å and 2 Ba at 2.79 and 2.84 Å", "O6": "1 Ge at 1.73 Å and 3 Ca (2 at 2.40 and 1 at 2.49 Å)", "O7": "2 Ge at 1.80 and 1.83 Å (116° apart), 1 Ca at 2.55 Å and 1 Ba at 3.32 Å", "O9": "2 Ge at 1.81 and 1.82 Å (118° apart) and 2 Ba at 2.91 and 3.00 Å"}, "shortest_distances_of_other_pairs_Å": {"Ge–Ge": 3.07, "Ca–Ge": 3.32, "Ba–Ge": 3.46, "Ca–Ca": 3.65, "Ba–Ca": 3.88}, "lowest_mixture_of_other_formulas": [{"formula": "CaGeO3", "space_group": "I4_1/a", "share_of_atoms": 0.667, "formation_energy_eV_per_atom": -2.536, "structure_is_from": "the Materials Project"}, {"formula": "BaGeO3", "space_group": "C2/c", "share_of_atoms": 0.333, "formation_energy_eV_per_atom": -2.502, "structure_is_from": "OQMD"}], "energy_above_that_mixture_meV_per_atom": -11}, "structure": {"cell": {"a": 6.88, "b": 6.931, "c": 9.813, "alpha": 87.72, "beta": 69.62, "gamma": 78.17}, "sites": [["Ba", "2i", 0.1725, 0.4528, 0.1478], ["Ca", "2i", 0.2175, 0.9437, 0.8264], ["Ca", "2i", 0.2884, 0.2105, 0.4818], ["Ge", "2i", 0.2163, 0.736, 0.4865], ["Ge", "2i", 0.2977, 0.944, 0.1855], ["Ge", "2i", 0.3759, 0.4141, 0.7723], ["O", "2i", 0.0018, 0.6535, 0.599], ["O", "2i", 0.1223, 0.865, 0.3514], ["O", "2i", 0.1533, 0.0242, 0.0751], ["O", "2i", 0.208, 0.6139, 0.8775], ["O", "2i", 0.2344, 0.2644, 0.7273], ["O", "2i", 0.3386, 0.8766, 0.5592], ["O", "2i", 0.4082, 0.5266, 0.3786], ["O", "2i", 0.4196, 0.1157, 0.2275], ["O", "2i", 0.4823, 0.714, 0.1142]], "relaxed_in": "r²SCAN", "before_relaxation": {"source": "a guess, made by putting other elements into another crystal's structure, and relaxing or resizing it with learned potentials", "space_group": "P-1", "cell": {"a": 6.883, "b": 6.935, "c": 9.834, "alpha": 87.83, "beta": 69.53, "gamma": 78.14}, "sites": [["Ba", "2i", 0.1726, 0.4491, 0.1459], ["Ca", "2i", 0.2185, 0.9448, 0.8268], ["Ca", "2i", 0.2876, 0.2115, 0.4825], ["Ge", "2i", 0.215, 0.7366, 0.4882], ["Ge", "2i", 0.2949, 0.943, 0.1878], ["Ge", "2i", 0.3781, 0.4152, 0.7715], ["O", "2i", 0.0012, 0.6527, 0.6], ["O", "2i", 0.1195, 0.8658, 0.3542], ["O", "2i", 0.1521, 0.0253, 0.0769], ["O", "2i", 0.2105, 0.6148, 0.8776], ["O", "2i", 0.2355, 0.2653, 0.7279], ["O", "2i", 0.3385, 0.8769, 0.5601], ["O", "2i", 0.4068, 0.5268, 0.3801], ["O", "2i", 0.419, 0.1137, 0.2282], ["O", "2i", 0.4779, 0.7119, 0.1165]]}}, "notes_on_the_results": {"notes": ["Through its 9 O, Ba shares a face with 1 Ca, edges with 2 Ba, 1 Ca and 4 Ge, and corners with 5 Ca and 4 Ge. Through its 6 O, Ca1 shares edges with 1 Ba and 3 Ca, and corners with 4 Ba and 6 Ge. Through its 7 O, Ca2 shares a face with 1 Ba, edges with 3 Ca and 1 Ge, and corners with 1 Ba and 7 Ge. Through its 4 O, Ge1 shares an edge with 1 Ca, and corners with 2 Ba, 4 Ca and 2 Ge (Ge–O–Ge 116 to 122°). Through its 4 O, Ge2 shares an edge with 1 Ba, and corners with 2 Ba, 5 Ca and 2 Ge (Ge–O–Ge 118 to 122°). Through its 4 O, Ge3 shares edges with 3 Ba, and corners with 4 Ca and 2 Ge (Ge–O–Ge 116 to 118°).", "The relaxed crystal is itself among the listed phases, one built by analogy with a form of BaCa₂Si₃O₉.", "No moments survive from a start with parallel spins.", "The band gap is indirect, from the zone-boundary point k = (0.5, 0.5, 0) to Γ. The least direct gap lies at Γ. Here k is in the reciprocal axes of the conventional cell."]}, "run_times": {"relaxation_and_ground_state": ["The learned potential PET-MAD, first guess at the structure, which DFT may not use (30 atoms): 17 s on 4 vCPUs (AMD EPYC).", "r²SCAN single point, 2 runs (30 atoms): 18 s (24 k-points, spin-polarised) and 29 s (112 k-points) on 16 vCPUs (AMD EPYC).", "r²SCAN relaxation (30 atoms, 24 k-points, 5 steps): 25 s on 16 vCPUs (AMD EPYC).", "r²SCAN single point with band energies, 2 runs (30 atoms, 24 k-points): 16 s (bands at 29 k-points) and 28 s (bands at 105 k-points) on 16 vCPUs (AMD EPYC).", "Together these used 32 vCPU-minutes."]}}